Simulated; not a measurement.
{"formula": "MgTiF6", "space_group": "Fm-3m", "property": "large polarons", "method": {"name": "r²SCAN, by Fröhlich's model and Feynman's solution of it, from the band masses, the Born charges and the vibrations at Γ", "program": "dft", "known_error": "In our tests on six simple semiconductors and halides, the electrons' coupling lay within 20% of the value that follows from measurements in five (listed by Devreese, arXiv:cond-mat/0004497) and was half of it in CuCl (whose measured phonon we took from memory), and holes, edges of d or f bands and compounds of Pb, Bi or Po weren't tested."}, "notes": ["Masses are in electron masses, at the polar phonons' energy from each band edge, and α is the Fröhlich coupling. The model leaves out short-range forces, which can trap a carrier whatever its α.", "The remaining notes are on the crystal's structure and ground state.", "The gap of a halide in r²SCAN is typically 25 to 35% too narrow, by our tests."], "caution": "Some of these results are doubtful; see the notes after them.", "structure": {"cell": {"a": 7.688}, "sites": [["Mg", "4a", 0, 0, 0], ["Ti", "4b", 0.5, 0.5, 0.5], ["F", "24e", 0.2571, 0, 0]], "relaxed_in": "r²SCAN", "starting_structure": "a calculated one from the Alexandria database"}, "values": {"electron_frohlich_coupling": null, "electron_polaron_binding_meV": null, "electron_polaron_mass_m_e": null, "hole_frohlich_coupling": null, "hole_polaron_binding_meV": null, "hole_polaron_mass_m_e": null, "mean_longitudinal_polar_phonon_meV": null}, "ground_state": {"method": "r²SCAN", "program": "dft", "energy_above_hull_meV_per_atom": 0, "magnetic_order": "none"}, "notes_on_the_results": {"notes": ["A vibration at Γ is imaginary, at 33i cm⁻¹, so the crystal would distort. That vibration's kinetic energy is 100% F.", "ε∞ is 2.14. What follows is for the undistorted crystal, and leaves out any vibration that stays imaginary with the long wave's own field. By the others, 1/ε∞ − 1/ε₀, as a mean over directions, is 0.300. The longitudinal polar modes that screen most lie between 39 and 92 meV. Of all this, only ε∞ counts as a value.", "Electrons, at Γ: the conductivity mass is 8.9, and α uses ⟨√m⟩² = 10, over 3 bands. Summed over the polar modes, α is 13.49, and with a mean phonon of 70 meV the length √(ħ/2mω) is 2.3 Å. The polaron is bound by 1550 meV, and its mass is 5200. The bands' mixing, which is left out, would make the polaron heavier. By direction and band, the masses run from about 4.9 to 71 or more, so one mass stands for them only roughly. The polaron's binding and mass are unsure, since so strongly coupled a carrier may well trap itself and hop, which a large polaron's model doesn't describe. None of these numbers for the electrons counts as a value, since the crystal would distort.", "Holes, at Γ: the conductivity mass is 3.7, and α uses ⟨√m⟩² = 4.6, over 3 bands. Summed over the polar modes, α is 9.11, and with a mean phonon of 70 meV the length √(ħ/2mω) is 3.5 Å. The polaron is bound by 818 meV, and its mass is 420. With the band's anisotropy, the coupling is taken to add to the polaron's mass as α = 10.05 would in a round band. The bands' mixing, which is left out, would make the polaron heavier. By direction and band, the masses run from about 2.1 to 57 or more, so one mass stands for them only roughly. The polaron's binding and mass are unsure, since so strongly coupled a carrier may well trap itself and hop, which a large polaron's model doesn't describe. None of these numbers for the holes counts as a value, since the crystal would distort."]}, "run_times": {"this_property": ["r²SCAN DFPT Γ-point phonons, permittivity and Born charges with their ground state (8 atoms, 5×5×5 k-mesh, further k-points of its own for the field's response): 39 s on 4 vCPUs (Intel Xeon).", "r²SCAN single point with band energies (8 atoms, 5×5×5 k-mesh, bands at 49 k-points): 7 s on 4 vCPUs (Intel Xeon).", "Together these used 3.1 vCPU-minutes."]}}